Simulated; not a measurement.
{"formula": "Li3AtCl2", "space_group": "Imm2", "property": "relaxed structure and formation energy", "method": {"name": "r²SCAN", "program": "our DFT code", "known_error": "On oxides and halides in our tests, it missed measured formation enthalpies by 0.07 eV per atom and volumes by 1% on average."}, "notes": ["A learned potential took the relaxation's first steps, and DFT finished it. No distortion of lower symmetry was looked for, except any that an order of spins or orbitals brings, so the crystal may be unstable against one.", "The values with spin–orbit coupling rest on a further run, with no atom moved. All the others leave it out. In our tests on six compounds, our DFT code and VASP differed by 0.01 eV per atom on average in the coupling's effect on the formation energy.", "The hull is built from a list of measured and predicted phases of these elements, in the same method. Most of those were relaxed by a learned potential and then loosely by DFT, which in a few left the potential's cell as it was.", "A label such as Li1 counts that element's sites, in the structure's order.", "The formation energy is relative to bcc Li, solid At₂ (a calculated form, as the solid has never been made) and Cl₂ molecules.", "Our list of phases has no other structure of this formula, so none was compared.", "Nearly all the compounds of At from which the hull is built are copies of like elements' compounds, so a missing competing phase is likelier than usual.", "Spin–orbit coupling, left out unless a result names it, is strong in At. In our r²SCAN tests it raised four astatides' formation energies by 0.2 eV per At atom, lowered KAtF₄'s by as much, and narrowed the astatides' gaps by up to 0.9 eV.", "Astatine has no stable isotope, so this crystal is radioactive.", "The gap in r²SCAN is typically 20 to 30% too narrow, by our tests.", "With spin–orbit coupling a gap in r²SCAN is usually too narrow, so it needn't be nearer the real one than the gap without."], "structure": {"cell": {"a": 4.221, "b": 12.636, "c": 5.607}, "sites": [["Li", "2a", 0, 0, 0], ["Li", "4d", 0, 0.3096, 0.1235], ["At", "2b", 0, 0.5, 0.8384], ["Cl", "4d", 0, 0.1743, 0.8309]], "relaxed_in": "r²SCAN", "before_relaxation": {"source": "a guess, made by putting other elements into another crystal's structure, with its cell estimated from like compounds, by learned potentials and a fit to DFT's volumes", "space_group": "Imm2", "cell": {"a": 4.151, "b": 12.409, "c": 5.697}, "sites": [["Li", "2a", 0, 0, 0], ["Li", "4d", 0, 0.306, 0.1323], ["At", "2b", 0, 0.5, 0.8446], ["Cl", "4d", 0, 0.1741, 0.8349]]}}, "values": {"formation_energy_eV_per_atom": -1.74, "energy_above_hull_meV_per_atom": 30, "band_gap_eV": 3.86, "gap_is_direct": false, "least_direct_gap_eV": 3.91, "density_g_per_cm3": 3.35, "volume_Å3_per_atom": 24.92, "magnetic_order": "none", "formation_energy_with_spin_orbit_eV_per_atom": -1.698, "band_gap_with_spin_orbit_eV": 3.42, "least_direct_gap_with_spin_orbit_eV": 3.42, "dimensions_of_bonding": 3, "is_polar": true, "nearest_neighbours_Å": {"Li–Cl": 2.37, "Li–At": 2.84}, "neighbours": {"Li1": "2 Cl at 2.40 Å (133° apart) and 2 At at 2.84 Å [LiCl₂At₂, with angles of 96, 105 and 133°]", "Li2": "3 Cl (1 at 2.37 and 2 at 2.42 Å) and 1 At at 2.89 Å [LiCl₃At, with angles of 101, 103, 113 and 122°]", "At": "4 Li (2 at 2.84 and 2 at 2.89 Å)", "Cl": "4 Li (1 at 2.37, 1 at 2.40 and 2 at 2.42 Å)"}, "shortest_distances_of_other_pairs_Å": {"Li–Li": 3.82}, "lowest_mixture_of_other_formulas": [{"formula": "LiCl", "space_group": "Fm-3m", "share_of_atoms": 0.667, "formation_energy_eV_per_atom": -2.071, "structure_is_from": "the Materials Project"}, {"formula": "LiAt", "space_group": "P6_3mc", "share_of_atoms": 0.333, "formation_energy_eV_per_atom": -1.168, "structure_is_by_analogy": true}], "energy_above_that_mixture_meV_per_atom": 30}, "notes_on_the_results": {"notes": ["Through its 2 Cl, Li1 shares corners with 6 Li (Li–Cl–Li 106 to 113°). Through its 3 Cl, Li2 shares corners with 9 Li (Li–Cl–Li 106 to 122°). That count leaves out At.", "The relaxed crystal is itself among the listed phases, one built by analogy with a form of Li₃ICl₂.", "No moments survive from a start with parallel spins.", "The band gap is indirect, from the zone-boundary point k = (0, 1, 0) to Γ. The least direct gap lies at Γ. Here k is in the reciprocal axes of the conventional cell."]}, "run_times": {"relaxation_and_ground_state": ["The learned potential PET-MAD, first guess at the structure, which DFT may not use (6 atoms): 12 s on 4 vCPUs (Intel Xeon).", "Our DFT code, r²SCAN single point, 3 runs (6 atoms): from 6 s (48 k-points) to 37 s (64 k-points, spin-polarised) on 4 vCPUs (Intel Xeon), summing to 55 s.", "Our DFT code, r²SCAN relaxation (6 atoms, 64 k-points, 5 steps): 29 s on 4 vCPUs (Intel Xeon).", "Our DFT code, r²SCAN single point with band energies, 2 runs (6 atoms, 64 k-points): 9 s (bands at 8 k-points) and 19 s (bands at 96 k-points) on 4 vCPUs (Intel Xeon).", "Our DFT code, r²SCAN+SOC single point with band energies (6 atoms, 48 k-points, bands at 10 k-points): 29 s on 4 vCPUs (Intel Xeon).", "Our DFT code, r²SCAN+SOC single point with band energies (6 atoms, 48 k-points, with a search for the band edges over many further k-points): 25 s on 16 vCPUs (Intel Xeon).", "Together these used 17 vCPU-minutes."]}}